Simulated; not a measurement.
{"formula": "TaMnNi", "space_group": "Imma", "property": "relaxed structure and formation energy", "method": {"name": "r²SCAN", "program": "dft", "known_error": "On magnetic metals in our tests, it missed measured formation enthalpies by 0.08 eV per atom and volumes by 2% on average. Its competing phases and elements may have used any of our builds. Put on one zero, their energies agreed within 0.13 meV per atom in nine of ten, but about one magnetic run in fifty ended in another state."}, "notes": ["A learned potential took the relaxation's first steps, and DFT finished it. No distortion of lower symmetry was looked for, except any that an order of spins or orbitals brings, so the crystal may be unstable against one.", "The values with spin–orbit coupling rest on a further run, with no atom moved and the spins started along c. All the others leave it out.", "The hull is built from a list of measured and predicted phases of these elements, in the same method. Most of those were relaxed by a learned potential and then loosely by DFT, which in a few left the potential's cell as it was.", "In our tests the cohesive energies of 22 transition metals missed by 0.4 eV per atom on average, and a compound carries its elements' errors in proportion.", "The states at the Fermi level are averaged over about 0.1 eV.", "The formation energy is relative to bcc Ta, antiferromagnetic δ-Mn (lower in r²SCAN than its usual form) and ferromagnetic fcc Ni.", "Our list of phases has no other structure of this formula, so none was compared.", "r²SCAN can give a metal moments that are too large, or that the real one lacks, and can choose the wrong order."], "caution": "Some of these results are doubtful; see the notes after them.", "values": {"formation_energy_eV_per_atom": -0.177, "energy_above_hull_meV_per_atom": 66, "cohesive_energy_eV_per_atom": 5.46, "band_gap_eV": 0.0, "states_at_fermi_level_per_eV_per_atom": 1.03, "unenhanced_sommerfeld_coefficient_mJ_per_K2_per_mol_of_atoms": 2.42, "density_g_per_cm3": 12.14, "volume_Å3_per_atom": 13.43, "magnetic_order": "antiferromagnetic", "kind_of_order_is_decided_in_this_method": true, "net_moment_μB_per_formula_unit": 0.0, "formation_energy_with_spin_orbit_eV_per_atom": -0.18, "band_gap_with_spin_orbit_eV": 0.0, "states_at_fermi_level_with_spin_orbit_per_eV_per_atom": 1.03, "dimensions_of_bonding": 3, "is_polar": false, "nearest_neighbours_Å": {"Mn–Mn": 2.4, "Mn–Ni": 2.43, "Ta–Ni": 2.82}, "neighbours": {"Ta": "6 Ni (4 at 2.82 and 2 at 2.87 Å), 6 Mn (2 at 2.83 and 4 at 2.85 Å) and 4 Ta (2 at 2.96 and 2 at 2.97 Å)", "Mn": "2 Mn at 2.40 Å, 4 Ni at 2.43 Å and 6 Ta (2 at 2.83 and 4 at 2.85 Å) [icosahedron]", "Ni": "4 Mn at 2.43 Å, 2 Ni at 2.44 Å and 6 Ta (4 at 2.82 and 2 at 2.87 Å) [icosahedron]"}, "lowest_mixture_of_other_formulas": [{"formula": "MnNi", "space_group": "Pm-3m", "share_of_atoms": 0.444, "formation_energy_eV_per_atom": -0.292, "structure_is_from": "the Materials Project"}, {"formula": "Ta2Ni", "space_group": "I4/mcm", "share_of_atoms": 0.333, "formation_energy_eV_per_atom": -0.253, "structure_is_from": "the Materials Project"}, {"formula": "TaMn", "space_group": "Pm-3m", "share_of_atoms": 0.222, "formation_energy_eV_per_atom": -0.131, "structure_is_by_analogy": true}], "energy_above_that_mixture_meV_per_atom": 66}, "structure": {"cell": {"a": 4.804, "b": 4.872, "c": 6.887}, "sites": [["Ta", "4e", 0, 0.25, 0.6227], ["Mn", "4c", 0.25, 0.25, 0.25], ["Ni", "4a", 0, 0, 0]], "relaxed_in": "r²SCAN", "before_relaxation": {"source": "a calculated one from the Alexandria database", "space_group": "Imma", "cell": {"a": 4.677, "b": 4.807, "c": 6.96}, "sites": [["Ta", "4e", 0, 0.25, 0.6226], ["Mn", "4c", 0.25, 0.25, 0.25], ["Ni", "4a", 0, 0, 0]]}}, "notes_on_the_results": {"notes": ["In its magnetic order, a distortion shifts atoms by up to 0.01 Å, which is averaged out in the structure that is given."]}, "run_times": {"relaxation_and_ground_state": ["The learned potential PET-OMat, first guess at the structure, which DFT may not use (6 atoms): 10 s on 4 vCPUs (Intel Xeon).", "r²SCAN single point (6 atoms, 5×5×5 k-mesh, spin-polarised): 36 s on 4 vCPUs (Intel Xeon).", "r²SCAN relaxation, 5 runs (spin-polarised): from 6 s (6 atoms, 8×8×8 k-mesh, 3 steps) to 35 s (24 atoms, 120 k-points, 7 steps) on 16 vCPUs, summing to 1.7 min.", "r²SCAN single point, 9 runs: from 11 s (6 atoms, 432 k-points, light settings) to 39 s (12 atoms, 192 k-points, spin-polarised, light settings) on 4 vCPUs (Intel Xeon), summing to 3.3 min.", "r²SCAN single point, 10 runs (spin-polarised): from 6 s (12 atoms, 256 k-points, light settings) to 43 s (12 atoms, 500 k-points) on 16 vCPUs, summing to 3.6 min.", "r²SCAN single point with band energies (12 atoms, 500 k-points, bands at 392 k-points, spin-polarised): 47 s on 16 vCPUs (Intel Xeon).", "r²SCAN single point with density of states (12 atoms, 108 k-points, 864-point k-mesh for the density of states, spin-polarised): 18 s on 16 vCPUs (AMD EPYC).", "r²SCAN+SOC single point with density of states (12 atoms, 108 k-points, 864-point k-mesh for the density of states): 98 s on 16 vCPUs (Intel Xeon).", "Together these used 2.4 vCPU-hours."]}}